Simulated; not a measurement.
{"formula": "BaHfAu2Ga2", "space_group": "P-6m2", "property": "Bader charges", "method": {"name": "r²SCAN, with Bader's analysis of the density", "program": "our DFT code", "known_error": "In our tests on over 100 crystals, our DFT code's and VASP's mean charges of an element differed by 0.01 e in the median, and by about 0.3 e at most, in perchlorates, where our DFT code's match a calculation with all the electrons."}, "notes": ["A Bader charge is not an oxidation state: in a salt it's usually smaller, and in an alloy it also counts how the atoms share the space.", "Our own script averages the atoms' charges, and gives any maximum of the density on a bond between two like atoms of a non-metal or metalloid to those atoms.", "Electrons between the atoms, as in an electride, count as an atom's unless the density has a maximum there.", "The values leave out spin–orbit coupling."], "structure": {"cell": {"a": 4.476, "c": 7.895}, "sites": [["Ba", "1a", 0, 0, 0], ["Hf", "1b", 0, 0, 0.5], ["Au", "2h", "1/3", "2/3", 0.3103], ["Ga", "2i", "2/3", "1/3", 0.3239]], "relaxed_in": "r²SCAN", "starting_structure": "a calculated one, made by putting other elements into a structure from the Materials Project or the Crystallography Open Database and relaxing it with the learned potential PET-OMat"}, "values": {"mean_charges_e": {"Ba": 1.32, "Hf": 1.7, "Au": -1.32, "Ga": -0.19}, "mean_basin_volumes_Å3": {"Ba": 28.5, "Hf": 14.6, "Au": 27.6, "Ga": 19.3}}, "ground_state": {"method": "r²SCAN", "program": "our DFT code", "energy_above_hull_meV_per_atom": 0, "magnetic_order": "none"}, "run_times": {"this_property": ["Our DFT code, r²SCAN single point with Bader charges (6 atoms, 847 k-points): 26 s on 4 vCPUs (AMD EPYC)."]}}